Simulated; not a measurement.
{"formula": "RbMnP", "space_group": "P4/nmm", "property": "band gap and magnetic moments under pressure", "method": {"name": "r²SCAN+rVV10, from cells of slightly less and more volume with the shape and atoms relaxed, at 0 K", "program": "dft", "known_error": "In our tests of r²SCAN on nine mostly stiff crystals without moments, the gap's dE/d ln V was on average 1.0 eV from the measured one and its dE/dP 7 meV per GPa, though a soft crystal's error per GPa can be many times that, and those tests say nothing of a magnet's slopes."}, "notes": ["The remaining notes are on the crystal's structure and ground state.", "Without a U, the gap in r²SCAN+rVV10 of a compound with moments on an open d shell can be several times too narrow.", "r²SCAN+rVV10 can choose the wrong magnetic order, or give one to a crystal that really has none."], "caution": "Some of these results are doubtful; see the notes after them.", "values": {"gap_slope_with_pressure_meV_per_GPa": null, "gap_slope_with_log_volume_eV": null, "least_direct_gap_slope_with_log_volume_eV": null, "log_moment_slope_with_log_volume": 0.18, "hydrostatic_bulk_modulus_GPa": 27.1}, "structure": {"origin_choice": 2, "cell": {"a": 4.233, "c": 8.051}, "sites": [["Rb", "2c", 0.25, 0.25, 0.3554], ["Mn", "2a", 0.75, 0.25, 0], ["P", "2c", 0.25, 0.25, 0.8357]], "relaxed_in": "r²SCAN+rVV10", "starting_structure": "a calculated one from the Materials Project"}, "ground_state": {"method": "r²SCAN+rVV10", "program": "dft", "energy_above_hull_meV_per_atom": 0, "band_gap_eV": 1.22, "magnetic_order": "antiferromagnetic"}, "notes_on_the_results": {"notes": ["With 2% less and more volume (steps of 0.02 in ln V), and the shape and atoms relaxed, in the same magnetic order, the pressure changes by +0.60 and −0.49 GPa, which is a bulk modulus of 27.1 GPa. Each 1% of volume changes a by 0.19% and c by 0.61%.", "The r²SCAN+rVV10 gap changes by −23 meV when squeezed and by 0 meV when stretched. Those make no single slope. The squeezed side alone gives a dE/d ln V of 1.15 eV and the stretched side −0.02, and neither counts as a result.", "The least direct gap changes by −8 meV when squeezed and by −81 meV when stretched. Those make no single slope. The squeezed side alone gives a dE/d ln V of 0.40 eV and the stretched side −4.03, and neither counts as a result.", "The integral of the spin density's size, which is 1.48 μB per atom, changes by −0.38% when squeezed and by +0.34% when stretched, so d ln m/d ln V is 0.18.", "The remaining notes are on the crystal's structure and ground state.", "The crystal's relaxation moved far from the starting structure.", "The crystal's strongest bonds, judged by their lengths, formed layers before its relaxation, and now form a three-dimensional network."]}, "run_times": {"this_property": ["r²SCAN+rVV10 relaxation in a fixed cell, 7 runs (12 atoms, 243 k-points, spin-polarised): from 11 s (1 step) to 21 s (4 steps) on 16 vCPUs (AMD EPYC), summing to 1.8 min.", "r²SCAN+rVV10 single point with band energies, 3 runs (12 atoms, 243 k-points, spin-polarised): from 12 s to 13 s (both of those: bands at 28 k-points) on 16 vCPUs (AMD EPYC), summing to 37 s.", "Together these used 39 vCPU-minutes."]}}